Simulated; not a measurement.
{"formula": "AgBi2NbO6", "space_group": "P2_1/c", "property": "dielectric response", "method": {"name": "r²SCAN perturbation theory, at 0 K", "program": "dft", "known_error": "In our tests of r²SCAN on salts of Pb or Bi, without spin–orbit coupling, no electronic permittivity under 10 was compared with a measurement."}, "notes": ["The indices and the reflectance, at normal incidence, hold well below the gap and above the vibrations, and the polarisability is by Clausius and Mossotti's relation. A single permittivity is a mean over directions, and the single index and the reflectance follow from the mean electronic permittivity. The principal indices are listed lowest first, and the birefringence is their spread.", "Tensors have x along a and y in the plane of a and b, and a Born tensor is that of the atom at its site's listed position, with a row for each direction of the field. An element's sites are numbered in the structure's order.", "The listed frequencies are harmonic, at Γ and transverse, with each degenerate set given once, and a negative one is imaginary. Stability away from Γ wasn't calculated.", "The remaining notes are on the crystal's structure and ground state.", "r²SCAN puts Cu's and Ag's filled d levels too high, so such a compound's gap is typically 0.8 to 1.5 eV too narrow, and can close.", "With spin–orbit coupling a gap in r²SCAN is usually too narrow, so it needn't be nearer the real one than the gap without."], "caution": "Some of these results are doubtful; see the notes after them.", "values": {"static_permittivity": null, "electronic_permittivity": 6.26, "ionic_permittivity": null, "refractive_index": 2.5, "principal_refractive_indices": [2.448, 2.48, 2.579], "birefringence": 0.13, "reflectance_below_the_gap": 0.184, "electronic_polarisability_Å3_per_formula_unit": 22.4, "static_permittivity_tensor": null, "electronic_permittivity_tensor": [[6.1, 0, 0.24], [0, 6.15, 0], [0.24, 0, 6.55]], "born_charges_e": [{"site": "Ag", "mean": 1.23, "tensor": [[1.56, 0.09, -0.12], [0.03, 1.34, -0.49], [-0.22, -0.59, 0.77]]}, {"site": "Bi", "mean": 4.67, "tensor": [[4.63, 0.17, 0.35], [0.1, 4.54, 0.23], [0.13, 0.46, 4.82]]}, {"site": "Nb", "mean": 7.93, "tensor": [[7.68, 0.2, 0.52], [0.52, 7.12, 0.74], [0.69, 0.14, 8.98]]}, {"site": "O1", "mean": -3.03, "tensor": [[-3.75, 0.39, -1.04], [0.4, -2.51, 0.28], [-1.09, 0.1, -2.83]]}, {"site": "O2", "mean": -3.16, "tensor": [[-1.84, 0.07, -0.42], [0.17, -3.79, 2.4], [-0.32, 2.78, -3.84]]}, {"site": "O3", "mean": -3.05, "tensor": [[-3.66, -0.59, 0.91], [-0.35, -2.47, -0.9], [1.05, -0.91, -3.03]]}], "infrared_active_frequencies_cm-1": [-63, 35, 47, 47, 61, 73, 78, 82, 105, 112, 127, 138, 172, 187, 223, 236, 241, 246, 250, 262, 276, 286, 320, 321, 351, 392, 427, 439, 479, 488, 511, 598, 662], "permittivity_that_each_adds": null, "other_optical_frequencies_cm-1": [59, 63, 91, 112, 114, 131, 131, 152, 182, 214, 225, 266, 323, 338, 371, 385, 425, 451, 481, 501, 525, 602, 771, 783], "highest_polar_longitudinal_frequency_cm-1": 744}, "structure": {"cell": {"a": 5.741, "b": 5.247, "c": 11.189, "beta": 119.11}, "sites": [["Ag", "2a", 0, 0, 0], ["Bi", "4e", 0.2074, 0.047, 0.7185], ["Nb", "2d", 0.5, 0, 0.5], ["O", "4e", 0.1566, 0.1959, 0.4229], ["O", "4e", 0.3021, 0.7653, 0.8663], ["O", "4e", 0.4175, 0.6733, 0.1371]], "relaxed_in": "r²SCAN", "starting_structure": "a calculated one from the Alexandria database"}, "ground_state": {"method": "r²SCAN", "program": "dft", "energy_above_hull_meV_per_atom": 51, "magnetic_order": "none"}, "notes_on_the_results": {"notes": ["The static permittivity is too unsure to count as a result. A vibration at Γ is imaginary, at 63i cm⁻¹, so in r²SCAN the crystal would distort, unless zero-point motion or heat holds it. The ions' response holds only at a minimum. Moving the atoms along the vibration at 63i cm⁻¹ would lower the space group to Pc. From the electrons and the real vibrations alone, the static permittivity would be 54.4 along b, and from 27.0 to 55.8 in the plane of a and c, with a mean of 45.7. That leaves out a polar vibration that came out imaginary or at zero, so a real crystal's value may be far higher for a field along that vibration's dipole.", "The lowest optical vibration's kinetic energy is 49% Bi and 47% O, and the highest one's 99% O.", "By site, the lowest vibration's kinetic energy is 49% Bi, 20% O1, 14% O3 and 13% O2.", "The structure's symmetry forbids piezoelectricity.", "The remaining notes are on the crystal's structure and ground state.", "The crystal's relaxation moved far from the starting structure."]}, "run_times": {"this_property": ["r²SCAN DFPT Γ-point phonons, permittivity and Born charges with their ground state (20 atoms, 60 k-points, further k-points of its own for the field's response): 2.5 min on 16 vCPUs (Intel Xeon)."]}}